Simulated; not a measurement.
{"title": "Electromigration: the electrons' wind on dissolved Al as it jumps into a vacancy of Au", "method": "Plane-wave PAW DFT, at 570 eV with a Fermi–Dirac smearing of 0.1 eV and no spin–orbit coupling, in a cell of 64 sites at the cold lattice. r²SCAN relaxed this named jump's ends, from shaken starts, and its path, by a nudged elastic band of five images, and searched its start and top for lower electronic states. Other routes through the crystal weren't searched here. On a spline through that band, and with no further relaxation, 11 images (half of them by symmetry) gave self-consistent Hamiltonians on 4×4×4 k-points, which the program projected on s, p and d orbitals on 2×2×2. The highest energy is that of a parabola through the top three. The wind is from our own script, and not from that program. It sets each Hamiltonian into the infinite crystal, solves for the scattered waves at the Fermi level (broadened by 0.06 eV) to all orders, fills them as a current would with one relaxation time for all, and sums their work on the atom and its yielding neighbours. Between images it interpolates the Hamiltonians by a cubic, and takes more points of that wherever the force peaks. PBEsol, RPBE and LAK take the same path, scaled to each one's own volume of the crystal, and start from the same spin state. This is a jump in the bulk, whereas atoms in a thin line mostly move along its boundaries and faces. LAK's energies aren't given.", "our tests": "From cells of 64 sites to ones of 108 or 125, r²SCAN's K changed by 1 to 11% for the own atoms of Al, Cu and Mo, by 9 µΩ·cm (over half of a value near zero) for Rh's, and by 40% for Ni in NiAl. From about 100 sites to twice as many, it changed by 7% for that jump and by 4% for one of Al in CuAl2. Twice as many images changed it by 2% or less for Mn in Cu and Nb in Al3Nb, by 3 and 12 µΩ·cm (17% and nearly all, of values near zero) for Ir in IrAl and Rh in RhSi, and by 6 to 48% for Co in Cu, Rh, Ir, W and Co2Si, whose electronic state seems to switch on the way. A band of 11 images changed it by at most 5% in five crooked jumps, and twice the broadening raised Mo's by 11%. On unrelaxed jumps in PBEsol, a rough second route through the program's own linear response gave the force at the top within about 15% in Cu and Al and 35% in Mo. The single relaxation time is untested, and matters most where electrons and holes nearly cancel.", "lab check": "This method missed its lab check. Against 14 firmly measured effective charges times resistivities, nearly all in noble or simple metals, the main method had the wrong sign in 1 (sodium, whose cold cell distorted), and erred by a factor of 1.7 on average, with a wrong sign counted as tenfold. Against 14 less certain ones it had the wrong sign in 4, and the factor was 3.3. In transition metals its sign was wrong in 3 of 4. Most measurements include the direct force, and laboratories differ severalfold. We found none for Ru, Mo, Rh, Ir, W or a compound.", "host": {"formula": "Au", "structure": "fcc", "space group": "Fm-3m (225)", "a, b and c in r²SCAN, Å": [4.124, 4.124, 4.124]}, "jump": {"sites": "from the Au site to another", "length, Å": 2.92, "in units of a, b and c": [0.0, 0.5, 0.5]}, "result": {"about": "K is the current's work over the whole jump, divided by the jump's length, the charge e and the current density. It's negative where the atom is pushed along the electrons' flow, towards the anode, and K over the metal's resistivity is the wind's part of this jump's effective charge Z*. The field's direct force isn't in it. An element's measured Z* combines all the jumps that carry it through the crystal, and a solute's also has the flow of vacancies around it.", "the wind's coefficient K, in µΩ·cm, for a current along the jump": {"r²SCAN": -131, "PBEsol": -103, "RPBE": -151, "LAK": -214}, "K with the Fermi level 0.05 eV lower and higher, in r²SCAN": [-131, -132], "direction": "As calculated, with the current along the jump, the wind pushes it along the electrons' flow in each method, and their range is 74% of their mean.", "the size of its mean force at 10 MA/cm², in r²SCAN, eV/µm": 0.13, "the highest energy over the start, with no current, eV": {"r²SCAN": 0.33, "PBEsol": 0.45, "RPBE": 0.34}, "rates": {"about": "The common logarithm of (kT/h) exp(−E/kT), per second, for this jump once the vacancy is there, with the highest energy as E. The prefactor is assumed, so it may be a power of ten or two off. In our tests, larger cells changed such barriers by up to 7%, or by up to about 2.5 powers of ten at 105 °C.", "105 °C": {"r²SCAN": 8.5, "PBEsol": 6.9, "RPBE": 8.4}, "400 °C": {"r²SCAN": 10.7, "PBEsol": 9.8, "RPBE": 10.6}}}, "along the path, in r²SCAN": {"the atom's progress along the jump at each image, Å": [0.03, 0.28, 0.55, 0.86, 1.16, 1.46, 1.76, 2.06, 2.36, 2.64, 2.89], "energy at each image, eV": [0.0, 0.05, 0.15, 0.24, 0.3, 0.32, 0.3, 0.24, 0.15, 0.05, 0.0], "K in each stretch between images, µΩ·cm": [-83, -98, -131, -165, -181, -180, -165, -131, -99, -83], "its nearest atoms in r²SCAN, Å": {"at the start": ["2 Au at 2.75", "1 Au at 2.76", "1 Au at 2.77", "1 Au at 2.84", "4 Au at 2.89", "2 Au at 2.90"], "at the top": ["1 Au at 2.50", "1 Au at 2.51", "2 Au at 2.53", "2 Au at 2.90"]}, "the whole defect's resistivity, µΩ·cm per at.%": {"by our script, with Ziman's formula, along the jump": {"at the start": 3.66, "at the middle image": 5.3}, "at the start, as a mean over directions": {"by that formula": 3.52, "by the program's own solver, in r²SCAN": 3.33}}}, "series": ["The electrons' wind on dissolved Al in conductors for wiring", "The electrons' wind on atoms that jump 2.92 Å into a vacancy of Au"], "structures, in r²SCAN": {"crystal": {"primitive vectors, Å": [[0.0, 2.0622, 2.0622], [2.0622, 0.0, 2.0622], [2.0622, 2.0622, 0.0]], "atoms, Å": ["Au 0 0 0"], "supercell, in primitive vectors": [[4, 0, 0], [0, 4, 0], [0, 0, 4]]}, "the jump's two sites, Å": [[0.0, 0.0, 0.0], [0.0, 2.0622, 2.0622]], "the atom and its nearest at the start, from its first site": ["Al 0.003 0.021 0.022", "Au -1.893 0.064 2.012", "Au 1.9 2.012 0.06", "Au 1.91 0.055 2.021", "Au -1.908 2.023 0.053", "Au -0.003 -1.989 -1.988", "Au 0.001 2.03 -2.049", "Au 0.002 -2.047 2.034", "Au 2.042 0.008 -2.028", "Au 2.044 -2.03 0.012", "Au -2.043 -2.028 0.014", "Au -2.045 0.012 -2.031", "Au 0.001 4.124 0.036", "Au 0.003 0.038 4.125", "Au 4.113 0.008 0.011", "Au -4.112 0.013 0.007", "Au -0.004 -4.143 0.001", "Au 0 0.001 -4.144"], "the atom and its nearest at the top, from its first site": ["Al 0.001 0.887 1.17", "Au -2.16 0.002 2.065", "Au 2.163 -0.005 2.068", "Au 1.978 2 0.057", "Au -1.979 2.007 0.054", "Au -0.002 -1.914 1.933", "Au 0 0.137 3.977", "Au 0 1.998 -2.006", "Au 0.003 4.068 0.059", "Au 2.077 -2.046 -0.016", "Au -2.078 -2.045 -0.017", "Au 2.08 2.079 4.111", "Au -2.079 2.082 4.109", "Au 2.041 -0.015 -2.02", "Au -2.041 -0.011 -2.02", "Au 2.04 4.08 2.074", "Au -2.037 4.08 2.073", "Au 0 -2.01 -1.995", "Au 0.001 4.056 4.072"]}, "run_times": ["r²SCAN relaxation of the perfect crystal (1 atoms): 6 s on 8 vCPUs (AMD EPYC).", "r²SCAN relaxations and nudged elastic band in the DFT code (63 atoms): 2,664 s on 16 vCPUs (AMD EPYC).", "r²SCAN single points along a jump, with their models in local orbitals, in the DFT code (63 atoms): 1,855 s on 16 vCPUs (Intel Xeon Platinum 8488C).", "PBEsol stresses of the perfect crystal, for its volume, in the DFT code (1 atoms): 8 s on 8 vCPUs (AMD EPYC).", "PBEsol single points along a jump, with their models in local orbitals, in the DFT code (63 atoms): 828 s on 16 vCPUs (Intel Xeon).", "RPBE stresses of the perfect crystal, for its volume, in the DFT code (1 atoms): 7 s on 8 vCPUs (AMD EPYC).", "RPBE single points along a jump, with their models in local orbitals, in the DFT code (63 atoms): 514 s on 16 vCPUs (AMD EPYC 9R45).", "LAK stresses of the perfect crystal, for its volume, in the DFT code (1 atoms): 8 s on 8 vCPUs (AMD EPYC).", "LAK single points along a jump, with their models in local orbitals, in the DFT code (63 atoms): 1,363 s on 16 vCPUs (Intel Xeon 6975P-C).", "r²SCAN residual resistivity in the DFT code (63 atoms): 84 s on 16 vCPUs (AMD EPYC)."]}